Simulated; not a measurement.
{"material": "amorphous Ti₅₀La₂₆Si₂₄ oxide", "nominal_atomic_percent": {"La": 9.06, "O": 65.16, "Si": 8.36, "Ti": 17.42}, "how_its_cells_were_made": "The learned potential PET-MAD-S 1.6 cooled 6 melts of about 100 atoms (starting temperature 3500 to 3900 K) at 78 to 85 K/ps, with its pressure corrected to DFT's, to 45% of their starting temperature, and then to 300 K in a few ps. VASP, in r²SCAN+rVV10 without spin, then relaxed each glass's atoms and volume at 0 K. Springs kept the hot anions from pairing. So fast a quench leaves more disorder than a real glass has, and the composition may really crystallise or unmix.", "cell": "Number 4 of 6. One cell's values scatter about the glass's.", "atoms_in_the_cell": {"La": 8, "O": 64, "Si": 9, "Ti": 17}, "structure": {"method": "A learned potential's quench, last relaxed in r²SCAN+rVV10 by our DFT code.", "cubic_cell_side_angstrom": 10.926, "positions_angstrom": {"La": [[8.52, 6.96, 0.43], [6.27, 9.86, 2.69], [9.99, 4.71, 7.29], [10.9, 9.57, 1.69], [5.19, 0.56, 8.85], [1.99, 1.68, 10.17], [8.93, 0.4, 6.54], [1.72, 6.18, 1.27]], "O": [[4.46, 0.53, 3.01], [10.59, 9.52, 6.57], [9.41, 7.36, 7.98], [6.63, 6.92, 7.8], [7.37, 10.15, 4.65], [5.66, 5.82, 5.17], [2.98, 4.89, 8.08], [6.25, 0.57, 6.75], [6.35, 6.94, 1.99], [4.84, 9.27, 4.78], [2.93, 4.45, 2.7], [9.6, 0.05, 0.17], [3.98, 8.21, 9.83], [10.54, 8.5, 3.96], [0.81, 6.56, 7.19], [1.21, 6.2, 9.77], [7.96, 2.31, 10.88], [4.16, 5.91, 0.77], [8.17, 9.17, 1.3], [4.52, 8.61, 1.32], [2.55, 4.19, 10.71], [0.83, 3.7, 8.75], [7.15, 1.35, 2.41], [6.49, 0.19, 0.23], [10.55, 7.16, 1.68], [3.5, 10.68, 10.88], [5.52, 2.72, 0.64], [2.73, 0.33, 8.38], [6.52, 4.43, 8.76], [4.99, 3.78, 6.68], [1.93, 7.73, 5.25], [5.17, 9.39, 7.71], [3.14, 2.28, 1.43], [8.18, 3.62, 3.0], [10.64, 2.43, 0.07], [1.07, 0.85, 1.56], [2.1, 2.06, 4.2], [8.96, 2.84, 8.57], [2.48, 10.24, 6.02], [8.46, 6.22, 2.89], [5.36, 4.38, 2.76], [8.49, 1.76, 4.85], [0.07, 0.7, 8.79], [9.7, 1.44, 2.54], [0.51, 1.07, 6.27], [7.53, 8.51, 9.57], [10.23, 8.44, 10.32], [2.68, 2.57, 6.7], [9.86, 6.54, 5.37], [4.03, 2.59, 8.91], [2.18, 10.07, 3.25], [7.39, 4.83, 0.66], [0.71, 5.72, 3.51], [0.47, 3.42, 2.35], [1.99, 8.52, 0.71], [3.93, 6.91, 3.16], [1.32, 8.96, 8.5], [7.74, 9.12, 6.93], [8.2, 0.25, 8.99], [0.57, 3.59, 5.45], [7.88, 4.55, 6.34], [2.84, 5.05, 5.18], [9.09, 5.3, 9.61], [3.91, 7.13, 7.08]], "Si": [[8.38, 2.05, 3.31], [4.79, 7.04, 1.75], [3.72, 3.43, 7.58], [10.88, 2.06, 1.63], [3.4, 9.11, 0.17], [7.91, 7.98, 8.05], [6.75, 1.71, 0.84], [1.86, 4.76, 9.33], [1.45, 2.22, 5.72]], "Ti": [[6.19, 9.9, 5.99], [10.06, 6.73, 3.5], [0.02, 8.0, 5.75], [4.07, 3.8, 1.23], [1.33, 10.61, 7.54], [2.82, 0.92, 2.78], [4.93, 7.81, 8.36], [2.98, 9.27, 4.69], [6.37, 5.04, 6.92], [8.11, 10.11, 10.59], [7.89, 4.0, 9.81], [4.38, 5.35, 4.09], [9.58, 1.45, 9.68], [7.15, 4.98, 2.41], [2.44, 6.34, 6.43], [1.42, 4.09, 3.77], [0.18, 7.71, 8.98]]}}, "density": {"method": "The volume that VASP's r²SCAN+rVV10 gave after the learned potential's quench.", "known_error": "It was 4% from the measured density (root mean square) in 45 oxide glasses and dense films.", "g_per_cm3": 4.08}, "thermal_conductivity": {"method": "Calculated by the harmonic theory of Allen and Feldman, in r²SCAN+rVV10 without spin, by our plane-wave PAW DFT code. That relaxed the cell's atoms again at its volume, to 0.003 eV/Å, and found its force constants by perturbation theory, at 500 eV and Γ. They were interpolated to 4×4×4 wavevectors, with the long-ranged forces of the Born charges. A mode's diffusivity sums its couplings to the others by the heat flux, and we gave that sum's delta function a Gaussian's standard deviation of 1.2 meV, which is four spacings of the lower half of the modes. The modes have Bose–Einstein statistics, and the structure is frozen at every temperature. Anharmonicity, the long free paths of sound waves, any electrons' heat and a film's interfaces are left out.", "known_error": "It usually reads low, and it failed its check on films. For about 55 bulk oxide glasses at room temperature, it gave a median 0.8 of the measured value, and 0.65 to 1.1 for eight in ten. About a quarter of those were measured as diffusivities, which we multiplied by our own heat capacities. For 19 oxide and nitride films the median was 0.8 too, but that range was 0.5 to 1.6, and it predicted the changes between one laboratory's films no better than assuming none. In–Zn and In–Ga–Zn oxides read 0.45 to 0.75, and no oxide of Hf or Zr could be checked. Other temperatures are nearly unchecked, and the cold values can be much lower still, as Si₃N₄'s was at 100 K.", "at_300_k_w_per_m_k": 0.787, "along_x_y_and_z_at_300_k_w_per_m_k": [0.802, 0.756, 0.803], "by_temperature_w_per_m_k": {"100 K": 0.39, "150 K": 0.542, "200 K": 0.651, "250 K": 0.73, "300 K": 0.787, "400 K": 0.862, "500 K": 0.906, "600 K": 0.933}}, "dielectric_response": {"method": "Perturbation theory in r²SCAN+rVV10 by our DFT code, on a shifted 2×2×2 mesh, with the ions' part from the harmonic modes at Γ. One soft mode can dominate that part in a cell.", "known_error": "These weren't themselves checked against measurements. In 356 oxide cells both constants were a median 2% above those of a method in VASP, whose static constant erred by about 25% against measured oxides. That one was 1.6 to 1.8 times too high for five of nine films with much La or Zr, and only 0.4 to 0.6 of the four highest measured constants, those of Nb₂O₅, SrTa₂O₆, LaLuO₃ and a bismuth borate.", "electronic_dielectric_constant": 3.96, "static_dielectric_constant": 16.3, "mean_born_charges_e": {"La": 4.28, "O": -2.26, "Si": 3.59, "Ti": 4.59}}, "run_times": ["r²SCAN+rVV10 relaxation, perturbation theory with a field and Allen–Feldman sums in our DFT code (98 atoms): 520 s on 16 vCPUs (AMD EPYC)."]}